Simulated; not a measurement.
{"formula": "CsYZnSe3", "space_group": "Cmcm", "property": "relaxed structure and ground state", "method": {"name": "revPBE", "program": "dft", "in_general": "The crystal is relaxed with density functional theory in a plane-wave PAW code, using revPBE, a GGA functional, with spin. DFT starts from a learned potential's guess (PET-MAD or PET-OMat) where that lies near the starting structure, and from the starting structure too where the guess goes far. A few collinear magnetic orders are tried wherever a moment survives, and the relaxation keeps the starting symmetry unless such an order lowers it. All this is at 0 K, for perfectly ordered crystals, without zero-point energy, spin–orbit coupling, a Hubbard U or long-range dispersion forces."}, "values": {"volume_Å3_per_atom": 32.8, "density_g_per_cm3": 4.42, "formation_energy_eV_per_atom": -1.404, "band_gap_eV": 2.22, "least_direct_gap_eV": 2.22, "magnetic_order": "none"}, "structure": {"cell": {"a": 4.232, "b": 16.682, "c": 11.148}, "sites": [["Cs", "4c", 0, 0.2547, 0.25], ["Y", "4a", 0, 0, 0], ["Zn", "4c", 0, 0.5354, 0.25], ["Se", "4c", 0, 0.9449, 0.25], ["Se", "8f", 0, 0.3879, 0.5608]], "relaxed_in": "revPBE", "starting_structure": "a measured one from the Crystallography Open Database", "before_relaxation": {"space_group": "Cmcm", "cell": {"a": 4.141, "b": 15.814, "c": 10.928}, "sites": [["Cs", "4c", 0, 0.259, 0.25], ["Y", "4a", 0, 0, 0], ["Zn", "4c", 0, 0.5406, 0.25], ["Se", "4c", 0, 0.9456, 0.25], ["Se", "8f", 0, 0.3813, 0.5578]]}}, "measured": ["Measured at 153 K: a = 4.141 Å, b = 15.814 Å and c = 10.928 Å (Mitchell et al., Inorganic Chemistry, 2002; COD 4317677). The relaxed volume is 10.0% larger. In the measured cell, the relaxed fractional coordinates put every atom within 0.11 Å of its measured place."], "notes_on_the_results": {"notes": ["Relaxed CsYZnSe₃: space group Cmcm, 12 atoms in the primitive cell, 32.80 Å³ per atom, 4.42 g/cm³", "Neighbours: Cs has 8 Se (2 at 3.81, 4 at 3.82 and 2 at 4.12 Å). Y has 6 Se (4 at 2.90 and 2 at 2.93 Å) [YSe₆ octahedron, angles 86 to 94°]. Zn has 4 Se (2 at 2.47 and 2 at 2.60 Å) [ZnSe₄ tetrahedron, angles 108 to 118°]. Se1 has 2 Zn at 2.60 Å (109° apart), 2 Y at 2.93 Å and 2 Cs at 3.81 Å. Se2 has 1 Zn at 2.47 Å, 2 Y at 2.90 Å and 3 Cs (2 at 3.82 and 1 at 4.12 Å). The shortest Y–Zn distance is 3.55 Å.", "Formation energy: −1.404 eV per atom, from bcc Cs (space group Im-3m), hcp Y (space group P6_3/mmc), hcp Zn (space group P6_3/mmc) and trigonal Se (space group P3_121).", "Magnetism: no moments survive from a start with parallel spins.", "Band gap (revPBE): 2.22 eV, direct, at Γ."]}, "run_times": {"this_calculation": ["revPBE single point, 2 runs (12 atoms): 9 s (120 k-points) and 10 s (48 k-points, spin-polarised) on 4 vCPUs (AMD EPYC).", "revPBE relaxation (12 atoms, 48 k-points, 6 steps): 11 s on 4 vCPUs (AMD EPYC).", "revPBE single point with band energies, 2 runs (12 atoms, 24 k-points): 8 s (bands at 4 k-points) and 19 s (bands at 49 k-points) on 4 vCPUs (Intel Xeon).", "Together these used 3.8 vCPU-minutes."]}}